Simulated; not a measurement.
{"formula": "Ag10Si4O13", "space_group": "P-1", "property": "point defect", "of": {"defect": "interstitial Ag"}, "method": {"name": "r²SCAN supercell at one k-point, searched from several starting structures in PBEsol, corrected for its size, and set against HSE06's band edges", "program": "VASP 6.6.1, with our DFT code for the band edges and the permittivity, and pydefect 0.10.1 for the correction"}, "notes": ["Charges from +3 to −1 were calculated, in a supercell of 108 atoms whose images lie 10.9 Å apart. There, at one mean-value k-point, away from Γ, VASP relaxed twelve defect structures with PBEsol, and then, with r²SCAN, the best at each charge that the defect held. A relaxation stops, often at its first step in the second functional, once it is predicted to gain under 4 meV more in the first or 8 meV in the second, and that gain is counted. One that runs out of steps may have up to 50 meV left. The size correction (after Kumagai and Oba) uses a static permittivity of 9.8 to 15.2 by axis.", "Only its likeliest places were calculated, so a lower one may have been missed. Only the nearest neighbours are listed, so longer bonds may be left out.", "The remaining notes are on the crystal's structure and ground state.", "r²SCAN puts Cu's and Ag's filled d levels too high, so such a compound's gap is typically 0.8 to 1.5 eV too narrow, and can close."], "caution": "Some of these results are doubtful; see the notes after them.", "structure": {"cell": {"a": 7.996, "b": 9.211, "c": 11.367, "alpha": 112.49, "beta": 98.25, "gamma": 101.56}, "sites": [["Ag", "2i", 0.0114, 0.1968, 0.076], ["Ag", "2i", 0.1231, 0.5983, 0.1341], ["Ag", "2i", 0.1678, 0.7192, 0.4202], ["Ag", "2i", 0.1539, 0.4058, 0.4205], ["Ag", "2i", 0.2131, 0.1654, 0.5626], ["Ag", "2i", 0.3208, 0.3695, 0.9295], ["Ag", "2i", 0.3049, 0.0693, 0.0606], ["Ag", "2i", 0.3836, 0.7673, 0.0431], ["Ag", "2i", 0.4269, 0.8691, 0.3282], ["Ag", "2i", 0.4297, 0.267, 0.4076], ["Si", "2i", 0.0716, 0.966, 0.2499], ["Si", "2i", 0.2159, 0.577, 0.7451], ["Si", "2i", 0.2637, 0.9106, 0.7344], ["Si", "2i", 0.4464, 0.5118, 0.2511], ["O", "2i", 0.0158, 0.791, 0.1226], ["O", "2i", 0.1093, -0.005, 0.7082], ["O", "2i", 0.1154, 0.4093, 0.6166], ["O", "2i", 0.1572, 0.7287, 0.7216], ["O", "2i", 0.1691, 0.5797, 0.8793], ["O", "2i", 0.1768, 0.1185, 0.2231], ["O", "2i", 0.1893, 0.9588, 0.376], ["O", "2i", 0.2745, 0.4215, 0.1271], ["O", "2i", 0.3675, 0.8872, 0.6208], ["O", "2i", 0.3894, 0.5578, 0.3892], ["O", "2i", 0.3914, 0.0143, 0.8809], ["O", "2i", 0.4311, 0.6176, 0.7606], ["O", "2i", 0.4318, 0.3268, 0.7556]], "relaxed_in": "r²SCAN", "starting_structure": "a measured one from the Crystallography Open Database"}, "values": {"stable_charges": null, "transition_levels": null, "formation_energy_with_fermi_level_at_valence_band_top_eV": null, "formation_energy_with_fermi_level_in_mid_gap_eV": null}, "ground_state": {"method": "r²SCAN", "program": "our DFT code", "energy_above_hull_meV_per_atom": 23, "magnetic_order": "none"}, "notes_on_the_results": {"notes": ["The band edges are HSE06's, by our DFT code, 1.6 eV apart. Aligned by the mean electrostatic potential, HSE06's valence-band top lies 0.77 eV below r²SCAN's, and its conduction-band bottom 0.21 eV above r²SCAN's, whose gap is 0.65 eV with the supercell's settings. Unless it is said below, a deep level stays put while those edges move, so its depth changes by that edge's shift.", "The defect's levels aren't settled, since at a charge of +3 the whole cell rearranged. Started from the same rearrangement, the perfect supercell gains nothing that matters in PBEsol, so the rearrangement is the defect's own, and reaches too far for this cell.", "The study goes on without counting those runs of the defect, so none of the numbers below is settled. That leaves no calculated state at a charge of +3, though one there may be stable. It may lie far lower, so any formation energy below may be far too high, and any charge beyond those that were calculated is a guess. As the Fermi level rises through the gap, the defect's charge goes from +1 to 0. (+1/0) is shallow: no deeper state of its electron was found, and a hydrogen-like model with a calculated band mass of 0.52 free-electron masses binds it by roughly 0.052 eV.", "At a charge of +1, it has 2 O at 2.13 Å, and 2 Ag atoms have moved 1.0 to 1.2 Å away from it.", "Formation energy, not settled: 0.62 eV with the Fermi level in mid-gap (−0.19 eV at the valence-band top and 1.39 eV at the conduction-band bottom), with a chemical potential, counted from the element at 0 K, of −0.03 eV for Ag, in equilibrium with solid SiO₂ from the Materials Project, solid Ag₄SiO₄ from the Materials Project and solid Ag₃O from the Materials Project. By these energies the crystal can't form from O₂ at 1000 K and 1 bar (−1.10 eV for O), so, of the growths that its competing phases allow, the one that needs the least of that gas is taken, whether or not it is the best. Where the energy is below zero, the defect would form until it had moved the Fermi level. These energies put the crystal 23 meV per atom above its competing phases of other formulas, which is within the functional's error, so it is taken as level with them, which narrows the chemical potentials' range or fixes them.", "At a charge of +3 at least one starting structure didn't settle, or rearranged the whole cell, and is left out. Where Ag has a partly filled d or f shell, its levels are less sure, since r²SCAN misplaces such a shell.", "The remaining notes are on the crystal's structure and ground state.", "The crystal's relaxation moved far from the starting structure."], "on_the_method": {"known_error": "This sort of defect wasn't checked systematically, but donors' levels deeper than 0.1 eV were 0.4 eV from measured ones on average, and anion vacancies' 0.6 eV; formation energies were 0.5 eV off for Schottky and Frenkel pairs, nearly all in halides, and a like calculation of neutral oxygen vacancies was 0.8 eV off."}}, "run_times": {"this_property": ["Our DFT code, r²SCAN single point (54 atoms, 18 k-points): 15 s on 16 vCPUs (AMD EPYC).", "Our DFT code, HSE06 single point with band energies (54 atoms, 12 k-points, bands at 1 k-point): 7.5 min on 32 vCPUs (AMD EPYC).", "Our DFT code, r²SCAN single point with band energies (54 atoms, 36 k-points, bands at 4 k-points): 28 s on 16 vCPUs (AMD EPYC).", "Our DFT code, r²SCAN DFPT Γ-point phonons, permittivity and Born charges with their ground state (54 atoms, 60 k-points, further k-points of its own for the field's response): 61 min on 16 vCPUs (AMD EPYC).", "pydefect, finite-size charge corrections, 12 runs: 2 to 3 s each on 4 vCPUs, summing to 27 s.", "Its runs, timed or not, include those on the perfect crystal, and any on an element, but not those behind its hull of competing phases."]}}